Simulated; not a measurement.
{"film": "amorphous SiOₓ with x = 1.75", "gas": "O₂", "method": "Plane-wave PAW DFT in VASP 6.6.1, at Γ, in fixed periodic cells with one neutral molecule or atom of the gas. The learned potential PET-MAD-S 1.6, with D3, proposed the sites and paths, and chose the optimiser's steps. It knows no spin, so it was shown N₂ in place of O₂. The search can therefore miss places where O₂ takes an electron from the film or reacts with it. Any structure here was then relaxed on r²SCAN+rVV10's own forces, with a cutoff of 400 eV and VASP's standard PAW datasets for most non-metals. Those settings also gave the vibrations, and leave multiple bonds such as N₂'s about 1% too long. Energies are single points at those structures, with more accurate datasets and a cutoff of 600 eV, in r²SCAN+rVV10, rev-vdW-DF2, PBE0-D3(BJ) and r²SCAN. The last lacks long-range dispersion, and any of them may prefer another site or path than the first's. O₂ is held in its triplet. Energies have no zero-point or thermal term, unless they say so.", "cells": "The film is modelled by 5 periodic cells, with no surface, which were chosen from 12 for a low energy and a wide gap. Each was built from chosen groups, with no dangling bond, by Wooten, Winer and Weaire's bond switching on our own rough springs, at a chosen 2.2 g/cm³, so its chemistry is assumed, and a deposited film has more defects. The learned potential PET-MAD-S 1.6 then relaxed each, with or without a brief anneal, and kept whichever of 30 or more local disturbances lowered it, and r²SCAN+rVV10 relaxed it to zero stress. This case tried 5 of them, with their atoms relaxed again in VASP.", "check_against_measurements": "This case has no verdict of its own. r²SCAN+rVV10's medians, with zero-point energy, were compared with measurements by marks that were set beforehand. Plain, melt-quenched amorphous SiO₂ passes, against silica glass. For He, Ne, H₂, O₂, Ar and N₂ the barriers to diffusion are off by 0.11 eV (14%) on average, and the permeabilities, at 200 to 1,000 °C, by a factor of 5. With Kr too, the permeabilities' activation energies are off by 0.16 eV (19%). Ar's barriers are too high, and O₂'s and N₂'s too low. SiO₂ of ordinary density that was built by bond switching is too open: its permeabilities are about 30 times too high, and their activation energies just miss their mark of 25%. A looser set of four barriers to diffusion, whose real films may differ from these cells, is off by 44%, and misses its mark of 35%. He's in amorphous ZrSiO₄ is within 1%, and water's is too low by under 10% in SiO₂ and by about a quarter in porous SiCOH, but H₂'s in hydrogenated carbon is six times too high. Against membranes that probably have pores or defects, with no mark, the activation energies of He and H₂ in SiC:H are six to eight times too high, and in the most methylated SiCOH, He's is about 20% too high and CO₂'s a third of the measured one. So a deposited film may pass a gas far more easily than these cells do.", "known_errors": "These are of the barrier to permeation in r²SCAN+rVV10, with percentages of the values' mean size. A case's cells scatter by 0.42 eV (37%) on average, as a standard deviation, so a median of five is itself rough. In cells of 22 films, nearly all of light elements, eight k-points or single points in a second code (our DFT code) each moved it by under 0.01 eV (under 1%) on average. Relaxing at the final settings moved it by 0.02 eV (1%), mostly through one cell that fell by a fifth. In the learned potential, eight copies of the cell with one molecule lowered it by 0.04 eV (3%) on average, and by up to 0.12 eV, in the 20 that converged. A harder search from another seed gave the same value, to 0.03 eV, in 24 of 28 cells, a lower one in two, a higher one in one, and no path in one. ", "film_alone": {"atoms_in_a_cell": {"Si": 40, "O": 70}, "density_g_per_cm3": 2.25, "median_gap_at_Γ_eV": {"r²SCAN+rVV10": 4.66, "rev-vdW-DF2": 4.25, "PBE0-D3(BJ)": 6.37, "r²SCAN": 4.71}}, "definitions": "A cell's path is the lowest that was found on which the gas can go on without end, in any one direction, through the periodic film. A window is a narrow place between two voids, and a top is a maximum of the energy along a path. The barrier to permeation is the highest top's energy minus the free gas's, and is negative where the whole path lies below that. The barrier to diffusion is that top's energy minus the cell's lowest site's, for a gas that has come to equilibrium among the sites. The gas has to stay whole, with no new covalent bond, though it may bind to a metal's ion, and H₂O, NH₃, HF and H₂ to any cation. Nothing here includes pinholes, cracks, grain boundaries, pores wider than a cell or transport after a reaction, any of which can carry far more in a real film. The potential searched the windows, dropping any hop in which the gas reacts, and it alone shows that a path joins up. DFT converged those of its tops that could be the highest, and their rivals, and then relaxed to both sides of the highest. A ring is a loop of the film's bonds at that top. The gas is followed in straight lines from the top to the minima on both sides, and may cross the smallest ring well before or after the top, which counts only if that ring is still whole. A larger ring is also named if one was found around the gas at the top. A top's lowest vibration is taken for the one along the path, and is left out. The gas's vibrations are harmonic, with the film held. One whose force constant is negative or under 0.05 eV/Å² is listed as soft, and is raised to that wherever it's used. The film's strain energy is that of its atoms as they stand, with the gas taken away, minus the relaxed film's. Two of the film's atoms count as bonded up to 0.33 Å beyond their covalent radii's sum, but not a metal to a metal, Si or Ge, nor two cations that only share an edge. A bond is listed as broken or made only if their distance also changes by more than 0.5 Å.", "cells_with_a_value": 5, "median_barrier_to_permeation_eV": {"r²SCAN+rVV10": 0.69, "rev-vdW-DF2": 0.83, "PBE0-D3(BJ)": 0.91, "r²SCAN": 0.95}, "methods_with_dispersion_agree_on_that": {"on_the_sign": true, "spread_eV": 0.22, "as_a_percent_of_r²SCAN+rVV10's": 32}, "median_barrier_to_diffusion_eV": {"r²SCAN+rVV10": 1.0, "rev-vdW-DF2": 1.12, "PBE0-D3(BJ)": 1.15, "r²SCAN": 1.06}, "r²SCAN+rVV10's_medians_with_the_gas's_zero-point_energy_eV": {"permeation": 0.74, "diffusion": 1.03}, "rough_permeability": {"about": "By transition-state theory at each cell's highest top alone: (kT/h) × (q_top/q_gas) × exp(−E/kT) × L²/(3V) ÷ RT. E is the barrier to permeation with no zero-point energy, L the path's repeat and V the cell's volume. q_top is the partition function of the gas's vibrations there, less the lowest, and q_gas the free ideal gas's in a unit volume, both from the bottoms of their wells. Every method takes r²SCAN+rVV10's vibrations. For a dilute gas, the flux through a film is this times the difference in pressure, divided by the thickness. It leaves out other paths and tops, tunnelling, the film's own motion and any change in the film on heating. It's therefore uncertain by a power of ten at best, and by many where the barrier is high, the film is cold or the cells differ. At 25 °C the median cell's lowest site would be half full at about 1e5 Pa, above which the gas isn't dilute and this may not hold.", "median_log10_of_mol_per_m_s_Pa": {"25 °C": {"r²SCAN+rVV10": -27.8, "rev-vdW-DF2": -30.1, "PBE0-D3(BJ)": -31.5, "r²SCAN": -32.2}, "200 °C": {"r²SCAN+rVV10": -23.1, "rev-vdW-DF2": -24.6, "PBE0-D3(BJ)": -25.5, "r²SCAN": -25.9}, "400 °C": {"r²SCAN+rVV10": -20.7, "rev-vdW-DF2": -21.7, "PBE0-D3(BJ)": -22.3, "r²SCAN": -22.6}, "900 °C": {"r²SCAN+rVV10": -18.1, "rev-vdW-DF2": -18.7, "PBE0-D3(BJ)": -19.1, "r²SCAN": -19.2}}, "r²SCAN+rVV10's_in_each_cell": {"25 °C": [-29.7, -17.0, -30.4, -19.4, -27.8], "200 °C": [-24.5, -16.2, -24.9, -17.8, -23.1], "400 °C": [-21.7, -15.7, -22.0, -16.9, -20.7], "900 °C": [-18.9, -15.1, -19.0, -15.9, -18.1]}}, "by_cell": {"cell 1": {"search": "The potential tried 71 windows and relaxed 15 hops among 23 sites, in 15,955 force calls. The path repeats after 11.7 Å. DFT was run at 2 of its 3 tops, and at 0 of rival paths.", "highest_top": {"energy_above_the_free_gas_eV": {"r²SCAN+rVV10": 0.79, "rev-vdW-DF2": 1.02, "PBE0-D3(BJ)": 0.94, "r²SCAN": 1.03}, "r²SCAN+rVV10": {"it_is": "a converged saddle", "zero-point_energy_above_the_free_gas's_eV": 0.05, "gas's_wavenumbers_per_cm": [180, 210, 230, 270, 1600], "gas's_bonds_Å": [1.227], "nearest_contacts_Å": "O···O 2.48, O···O 2.57, O···O 2.58, O···O 2.62, O···O 2.66, O···O 2.71", "gas's_Bader_charge": -0.05, "gas's_share_of_its_free_spin": 0.98, "from_its_centre_to_the_untouched_film's_nearest_atom_Å": 2.16, "film's_largest_move_Å": "O 0.39", "film's_strain_energy_eV": 0.29, "film's_bonds_changed": "none", "gas's_atoms_from_its_centre_Å": "O -0.51 -0.28 -0.19; O 0.51 0.28 0.19", "film's_atoms_within_4_Å_of_that_centre": "O 0.59 -0.25 -2.41; O 1.44 -1.98 -0.61; O -0.70 -1.43 2.11; Si -0.99 0.08 2.59; O -2.14 1.77 -0.31; O 0.27 2.90 -0.18; Si 1.79 -1.25 -1.99; O 0.42 0.88 2.83; Si -2.40 1.43 1.28; Si -1.09 2.75 -1.06; O -0.65 2.11 -2.48; Si -0.08 0.89 -3.35; O 3.21 -0.46 -1.85; Si 1.54 -3.40 0.16; O 0.51 -3.58 1.41; Si -0.63 -3.02 2.42"}}, "barrier_to_diffusion_eV": {"r²SCAN+rVV10": 1.14, "rev-vdW-DF2": 1.31, "PBE0-D3(BJ)": 1.19, "r²SCAN": 1.16}, "the_step_across_that_top_in_r²SCAN+rVV10": {"gas's_move_Å": 5.9, "film's_largest_move_Å": 0.1, "smallest_ring_found_that_the_gas_passes_through": "Si₇O₆", "top_above_the_minima_on_its_two_sides,_at_the_relaxations'_settings_eV": [1.15, 1.0]}}, "cell 2": {"search": "The potential tried 71 windows and relaxed 9 hops among 31 sites, in 13,406 force calls. The path repeats after 11.9 Å. DFT was run at 2 of its 4 tops, and at 0 of rival paths.", "highest_top": {"energy_above_the_free_gas_eV": {"r²SCAN+rVV10": 0.08, "rev-vdW-DF2": 0.23, "PBE0-D3(BJ)": 0.22, "r²SCAN": 0.3}, "r²SCAN+rVV10": {"it_is": "a converged saddle", "zero-point_energy_above_the_free_gas's_eV": 0.04, "gas's_wavenumbers_per_cm": [80, 140, 190, 210, 1640], "gas's_bonds_Å": [1.223], "nearest_contacts_Å": "O···O 2.65, O···O 2.70, O···O 2.73, O···O 2.86, O···O 2.95, O···O 3.04", "gas's_Bader_charge": -0.02, "gas's_share_of_its_free_spin": 0.99, "from_its_centre_to_the_untouched_film's_nearest_atom_Å": 2.3, "film's_largest_move_Å": "O 0.32", "film's_strain_energy_eV": 0.12, "film's_bonds_changed": "none", "gas's_atoms_from_its_centre_Å": "O 0.11 0.58 0.15; O -0.11 -0.58 -0.15", "film's_atoms_within_4_Å_of_that_centre": "O 1.95 -0.86 1.50; O -2.70 0.19 -0.06; O -0.30 0.24 -2.75; O -1.71 2.15 -1.39; O -0.23 -2.01 2.43; Si 3.06 -0.98 0.35; Si -2.73 1.82 -0.15; O 2.53 -1.95 -0.80; Si -0.89 1.75 -2.74; O 3.35 0.51 -0.17; Si 1.37 -2.05 2.41; O -2.24 2.53 1.26; Si -0.27 -1.24 -3.42; O -2.70 -1.29 2.10; O 0.96 -2.12 -2.87; Si -3.50 -0.95 0.75; O -1.69 -1.92 -3.07"}}, "barrier_to_diffusion_eV": {"r²SCAN+rVV10": 0.39, "rev-vdW-DF2": 0.5, "PBE0-D3(BJ)": 0.47, "r²SCAN": 0.42}, "the_step_across_that_top_in_r²SCAN+rVV10": {"gas's_move_Å": 5.9, "film's_largest_move_Å": 0.1, "smallest_ring_found_that_the_gas_passes_through": "Si₈O₈", "top_above_the_minima_on_its_two_sides,_at_the_relaxations'_settings_eV": [0.32, 0.39]}}, "cell 3": {"search": "The potential tried 72 windows and relaxed 22 hops among 18 sites, in 23,188 force calls. The path repeats after 11.8 Å. DFT was run at 1 of its 3 tops, and at 4 of rival paths.", "highest_top": {"energy_above_the_free_gas_eV": {"r²SCAN+rVV10": 0.83, "rev-vdW-DF2": 1.03, "PBE0-D3(BJ)": 1.04, "r²SCAN": 1.09}, "r²SCAN+rVV10": {"it_is": "a converged saddle", "zero-point_energy_above_the_free_gas's_eV": 0.05, "gas's_wavenumbers_per_cm": [160, 170, 250, 290, 1610], "gas's_bonds_Å": [1.225], "nearest_contacts_Å": "O···O 2.48, O···O 2.58, O···O 2.60, O···O 2.67, O···O 2.88, O···Si 2.91", "gas's_Bader_charge": -0.04, "gas's_share_of_its_free_spin": 0.98, "from_its_centre_to_the_untouched_film's_nearest_atom_Å": 1.9, "film's_largest_move_Å": "O 0.89", "film's_strain_energy_eV": 0.54, "film's_bonds_changed": "none", "gas's_atoms_from_its_centre_Å": "O -0.46 0.10 0.39; O 0.46 -0.10 -0.39", "film's_atoms_within_4_Å_of_that_centre": "O 1.24 -1.75 1.29; O 0.61 2.47 0.25; O -0.62 1.61 -1.98; O -1.05 -2.43 -0.22; O -1.67 -0.83 -2.19; Si 0.32 -2.86 0.53; Si -0.38 2.84 -0.96; Si -1.98 0.74 -2.24; Si 1.21 2.39 1.72; O 2.43 1.34 1.79; Si -2.06 -2.21 -1.47; O 0.09 1.95 2.82; O -3.07 1.13 -1.11; Si 2.85 -1.75 1.58; O -1.82 3.31 -0.37; O 3.65 -1.10 0.31; O 1.36 -3.54 -0.54"}}, "barrier_to_diffusion_eV": {"r²SCAN+rVV10": 1.13, "rev-vdW-DF2": 1.28, "PBE0-D3(BJ)": 1.26, "r²SCAN": 1.19}, "the_step_across_that_top_in_r²SCAN+rVV10": {"gas's_move_Å": 7.4, "film's_largest_move_Å": 0.1, "smallest_ring_found_that_the_gas_passes_through": "Si₇O₇", "top_above_the_minima_on_its_two_sides,_at_the_relaxations'_settings_eV": [1.14, 1.1]}}, "cell 4": {"search": "The potential tried 71 windows and relaxed 9 hops among 20 sites, in 12,762 force calls. The path repeats after 11.6 Å. DFT was run at 1 of its 5 tops, and at 0 of rival paths.", "highest_top": {"energy_above_the_free_gas_eV": {"r²SCAN+rVV10": 0.2, "rev-vdW-DF2": 0.34, "PBE0-D3(BJ)": 0.4, "r²SCAN": 0.45}, "r²SCAN+rVV10": {"it_is": "a converged saddle", "zero-point_energy_above_the_free_gas's_eV": 0.04, "gas's_wavenumbers_per_cm": [110, 150, 210, 240, 1620], "gas's_bonds_Å": [1.225], "nearest_contacts_Å": "O···O 2.63, O···O 2.63, O···O 2.63, O···O 2.78, O···O 2.84, O···O 2.89", "gas's_Bader_charge": -0.03, "gas's_share_of_its_free_spin": 0.98, "from_its_centre_to_the_untouched_film's_nearest_atom_Å": 2.34, "film's_largest_move_Å": "O 0.23", "film's_strain_energy_eV": 0.12, "film's_bonds_changed": "none", "gas's_atoms_from_its_centre_Å": "O -0.47 0.33 0.22; O 0.47 -0.33 -0.22", "film's_atoms_within_4_Å_of_that_centre": "O -1.30 -2.15 0.52; O 0.02 -1.03 2.58; O -0.65 0.58 -2.72; O -0.46 2.60 -1.10; O 2.56 1.14 -0.85; O 0.64 2.64 1.44; O -2.57 -0.92 -1.46; Si -0.85 -2.29 2.06; Si -2.21 -2.36 -0.80; Si -0.14 2.12 -2.61; Si 1.88 1.81 2.13; Si -0.22 3.40 0.29; Si 3.29 0.84 0.56; Si 1.17 -0.09 3.24; Si -2.25 0.19 -2.61; O 3.39 -0.77 0.76; O 1.45 2.22 -2.93; O -2.91 1.60 -2.16"}}, "barrier_to_diffusion_eV": {"r²SCAN+rVV10": 0.51, "rev-vdW-DF2": 0.57, "PBE0-D3(BJ)": 0.6, "r²SCAN": 0.54}, "the_step_across_that_top_in_r²SCAN+rVV10": {"gas's_move_Å": 4.9, "film's_largest_move_Å": 0.1, "smallest_ring_found_that_the_gas_passes_through": "Si₇O₆", "top_above_the_minima_on_its_two_sides,_at_the_relaxations'_settings_eV": [0.43, 0.41]}}, "cell 5": {"search": "The potential tried 73 windows and relaxed 30 hops among 28 sites, in 24,647 force calls. The path repeats after 11.8 Å. DFT was run at 1 of its 5 tops, and at 4 of rival paths.", "highest_top": {"energy_above_the_free_gas_eV": {"r²SCAN+rVV10": 0.69, "rev-vdW-DF2": 0.83, "PBE0-D3(BJ)": 0.91, "r²SCAN": 0.95}, "r²SCAN+rVV10": {"it_is": "a converged saddle", "zero-point_energy_above_the_free_gas's_eV": 0.05, "gas's_wavenumbers_per_cm": [120, 150, 220, 280, 1610], "gas's_bonds_Å": [1.227], "nearest_contacts_Å": "O···O 2.49, O···O 2.60, O···O 2.64, O···O 2.74, O···O 2.89, O···O 2.92", "gas's_Bader_charge": -0.04, "gas's_share_of_its_free_spin": 0.99, "from_its_centre_to_the_untouched_film's_nearest_atom_Å": 1.99, "film's_largest_move_Å": "O 0.59", "film's_strain_energy_eV": 0.45, "film's_bonds_changed": "none", "gas's_atoms_from_its_centre_Å": "O 0.10 -0.49 -0.36; O -0.10 0.49 0.36", "film's_atoms_within_4_Å_of_that_centre": "O -2.47 -0.26 0.13; O 2.27 1.05 -0.64; O 1.91 0.38 1.99; Si 2.80 0.22 0.62; O 0.45 1.58 -2.41; Si -2.68 0.62 -1.20; O 0.80 -2.85 0.86; O -1.95 2.07 -1.26; O 2.83 -1.33 0.13; O -1.98 -0.12 -2.46; Si -2.64 -1.29 1.38; O -1.62 -2.54 1.50; Si 2.01 1.79 -2.03; O -1.48 -2.60 -1.80; Si -0.80 2.60 -2.28; O -2.40 -0.39 2.71; Si 2.38 -2.80 0.59; O -0.04 0.18 3.81; O 1.13 3.65 0.57; Si -0.53 -3.67 1.19; Si 1.55 0.17 3.57; Si -2.10 -1.65 -2.94"}}, "barrier_to_diffusion_eV": {"r²SCAN+rVV10": 1.0, "rev-vdW-DF2": 1.12, "PBE0-D3(BJ)": 1.15, "r²SCAN": 1.06}, "the_step_across_that_top_in_r²SCAN+rVV10": {"gas's_move_Å": 8.2, "film's_largest_move_Å": 0.0, "smallest_ring_found_that_the_gas_passes_through": "Si₇O₇", "top_above_the_minima_on_its_two_sides,_at_the_relaxations'_settings_eV": [0.96, 0.98]}}}, "run_times": ["r²SCAN+rVV10 relaxation and vibrations of the free gas, in VASP (2 atoms): 442 s on 16 vCPUs (AMD EPYC).", "single points in r²SCAN+rVV10, then rev-vdW-DF2, then r²SCAN, then PBE0-D3(BJ), in VASP, 16 runs (2 to 112 atoms): 340 to 3,372 s each on 16 vCPUs (AMD EPYC, Intel Xeon).", "r²SCAN+rVV10 relaxation of the film alone, in VASP, 8 runs (110 atoms): 211 to 633 s each on 16 vCPUs (AMD EPYC, Intel Xeon).", "the search for sites and paths with the learned potential PET-MAD-S 1.6, 5 runs (112 atoms): 2,135 to 5,574 s each on 16 vCPUs (AMD EPYC).", "r²SCAN+rVV10 relaxation of the gas at a site, in VASP, 19 runs (112 atoms): 402 to 1,596 s each on 16 vCPUs (AMD EPYC, Intel Xeon).", "r²SCAN+rVV10 search for the saddle at a top, in VASP, 15 runs (112 atoms): 703 to 1,487 s each on 16 vCPUs (AMD EPYC, Intel Xeon).", "r²SCAN+rVV10 relaxations from both sides of the highest top, in VASP, 5 runs (112 atoms): 2,983 to 4,775 s each on 16 vCPUs (AMD EPYC, Intel Xeon).", "single points in r²SCAN+rVV10, in VASP, 10 runs (110 atoms): 213 to 459 s each on 16 vCPUs (AMD EPYC, Intel Xeon).", "r²SCAN+rVV10 vibrations of the gas in the held film, in VASP, 10 runs (112 atoms): 1,173 to 2,040 s each on 16 vCPUs (AMD EPYC, Intel Xeon)."]}